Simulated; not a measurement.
{"material": "amorphous Ta₀.₇Sm₀.₃O₂.₂ on 4H-SiC", "family": "amorphous insulators on GaN and silicon carbide", "design": {"channel": "4H-SiC", "host": "Ta", "guest": "Sm", "share": 0.3, "nitrogen": 0}, "what": "one periodic stack of amorphous Ta₀.₇Sm₀.₃O₂.₂ and 4H-SiC(0001), with two interfaces", "formula": "Sm9Ta21C120H24O78Si120", "method": "Quenched from the melt with the learned potential PET-MAD, and partly relaxed in r²SCAN (our DFT code) with the channel's inner planes held. The barriers use this stack's line-up, HSE06 edges for the channel, and dielectric-dependent PBE0 edges for the vibrating glass. The channel is two mirrored halves, whose backs are capped with hydrogen and face each other across a gap.", "check_against_measurements": {"summary": "Barriers for holes were compared with 18 photoemission values from three groups, mostly of simple oxides on GaN. A change of insulator within one group's values was 0.63 eV off, against 1.03 eV for predicting no change, but among the metal oxides alone it was hardly better than predicting no change. Barriers for electrons failed the same check (1.6 eV off, no better than no change), and oxynitrides, the interface's own dipole and the other properties are unchecked.", "properties": {"barrier for holes": {"bar": "missed, with an error in a change of 0.63 eV, where 0.5 was allowed and predicting no change gives 1.03", "least_change_taken_as_resolved": "0.65 eV"}}, "failed": {"barrier for electrons": "an error in a change of 1.63 eV, against a bar of 0.50 and 1.60 for predicting no change"}}, "known_limit": "Against 12 measured cases on GaN and SiC, ten of this method's conduction edges were within about 0.8 eV, as often high as low. MgO's was about 3 eV too low, and that of an oxide of Al and Ti 1.5 eV too high. So a change in the barrier for electrons between insulators was no better than predicting none. Where our DFT code holds a lanthanide's 4f shell in the core, it uses pslibrary's PAW files with an added f projector. That projector was set by agreement with VASP, so a repeat in VASP isn't wholly independent.", "caveats": ["The learned potential treated Sm as Y. DFT has Sm with its 4f shell in the core, so the edges leave out any 4f levels.", "By our own rule, a cell is partly crystallised if its cations' strongest Bragg peak is over half a perfect crystal's. Glassy ones have 0.15 to 0.4 of it, and some lie between.", "The hybrid's gaps of these glasses can miss those of real films by about 2 eV either way. Silica's is 9.9 eV against a measured 8.9 (Afanas'ev and Stesmans, 2000), and MgO's barriers on GaN are 2.3 eV for holes and 0.1 for electrons, against a measured 1.2 and 2.8 (Supardan and colleagues, 2019)."], "quench_ps": 13.8, "partly_crystallised": false, "strongest_bragg_peak_of_the_cations": 0.225, "barriers_ev": {"electrons": 0.491, "holes": 2.087}, "r2scan_gap_at_one_k_point_ev": 2.6, "largest_force_left_ev_angstrom": 0.382, "structure_from_learned_potential": {"lattice_angstrom": [[9.228, 5.328, 0.0], [-9.228, 5.328, 0.0], [0.0, 0.0, 46.253]], "sites_fractional": [["Si", 0.9995, 0.502, 0.5953], ["Si", 0.1643, 0.8309, 0.5924], ["Si", 0.9974, 0.9999, 0.5916], ["Si", 0.1716, 0.3361, 0.5934], ["Si", 0.3327, 0.6628, 0.5937], ["Si", 0.3311, 0.1638, 0.5921], ["Si", 0.501, 0.5009, 0.5924], ["Si", 0.6675, 0.8347, 0.5918], ["Si", 0.5011, 0.999, 0.5914], ["Si", 0.662, 0.329, 0.5944], ["Si", 0.8327, 0.6685, 0.5937], ["Si", 0.8329, 0.1701, 0.5896], ["C", 0.1666, 0.6648, 0.5798], ["C", 0.3329, 0.9987, 0.5788], ["C", 0.166, 0.1665, 0.5796], ["C", 0.3349, 0.5003, 0.5786], ["C", 0.4982, 0.8307, 0.5795], ["C", 0.4982, 0.3319, 0.5796], ["C", 0.6667, 0.6672, 0.5791], ["C", 0.8332, 0.0017, 0.5777], ["C", 0.665, 0.1673, 0.5782], ["C", 0.8308, 0.4981, 0.5807], ["C", 0.9988, 0.834, 0.5789], ["C", 0.0036, 0.3371, 0.58], ["Si", 0.1664, 0.6659, 0.5387], ["Si", 0.3331, 0.9997, 0.538], ["Si", 0.1666, 0.1668, 0.5382], ["Si", 0.3335, 0.5003, 0.5381], ["Si", 0.4991, 0.8324, 0.5382], ["Si", 0.4999, 0.3332, 0.5384], ["Si", 0.6667, 0.6666, 0.5382], ["Si", 0.8333, 1.0, 0.5374], ["Si", 0.6662, 0.1672, 0.5377], ["Si", 0.8329, 0.4995, 0.5391], ["Si", 0.9996, 0.8331, 0.5382], ["Si", 0.0013, 0.335, 0.5385], ["C", 0.1667, 0.5, 0.5246], ["C", 0.3333, 0.8333, 0.5246], ["C", 0.1667, 1.0, 0.5246], ["C", 0.3333, 0.3333, 0.5246], ["C", 0.5, 0.6667, 0.5246], ["C", 0.5, 0.1667, 0.5246], ["C", 0.6667, 0.5, 0.5246], ["C", 0.8333, 0.8333, 0.5246], ["C", 0.6667, 1.0, 0.5246], ["C", 0.8333, 0.3333, 0.5246], ["C", 0.0, 0.6667, 0.5246], ["C", 0.0, 0.1667, 0.5246], ["Si", 0.1667, 0.5, 0.4836], ["Si", 0.3333, 0.8333, 0.4836], ["Si", 0.1667, 1.0, 0.4836], ["Si", 0.3333, 0.3333, 0.4836], ["Si", 0.5, 0.6667, 0.4836], ["Si", 0.5, 0.1667, 0.4836], ["Si", 0.6667, 0.5, 0.4836], ["Si", 0.8333, 0.8333, 0.4836], ["Si", 0.6667, 1.0, 0.4836], ["Si", 0.8333, 0.3333, 0.4836], ["Si", 0.0, 0.6667, 0.4836], ["Si", 0.0, 0.1667, 0.4836], ["C", 0.1667, 0.6667, 0.47], ["C", 0.3333, 0.0, 0.47], ["C", 0.1667, 0.1667, 0.47], ["C", 0.3333, 0.5, 0.47], ["C", 0.5, 0.8333, 0.47], ["C", 0.5, 0.3333, 0.47], ["C", 0.6667, 0.6667, 0.47], ["C", 0.8333, 0.0, 0.47], ["C", 0.6667, 0.1667, 0.47], ["C", 0.8333, 0.5, 0.47], ["C", 0.0, 0.8333, 0.47], ["C", 0.0, 0.3333, 0.47], ["Si", 0.1667, 0.6667, 0.4292], ["Si", 0.3333, 0.0, 0.4292], ["Si", 0.1667, 0.1667, 0.4292], ["Si", 0.3333, 0.5, 0.4292], ["Si", 0.5, 0.8333, 0.4292], ["Si", 0.5, 0.3333, 0.4292], ["Si", 0.6667, 0.6667, 0.4292], ["Si", 0.8333, 0.0, 0.4292], ["Si", 0.6667, 0.1667, 0.4292], ["Si", 0.8333, 0.5, 0.4292], ["Si", 0.0, 0.8333, 0.4292], ["Si", 0.0, 0.3333, 0.4292], ["C", 1.0, 0.5, 0.4157], ["C", 0.1667, 0.8333, 0.4157], ["C", 0.0, 0.0, 0.4157], ["C", 0.1667, 0.3333, 0.4157], ["C", 0.3333, 0.6667, 0.4157], ["C", 0.3333, 0.1667, 0.4157], ["C", 0.5, 0.5, 0.4157], ["C", 0.6667, 0.8333, 0.4157], ["C", 0.5, 1.0, 0.4157], ["C", 0.6667, 0.3333, 0.4157], ["C", 0.8333, 0.6667, 0.4157], ["C", 0.8333, 0.1667, 0.4157], ["Si", 1.0, 0.5, 0.3747], ["Si", 0.1667, 0.8333, 0.3747], ["Si", 0.0, 0.0, 0.3747], ["Si", 0.1667, 0.3333, 0.3747], ["Si", 0.3333, 0.6667, 0.3747], ["Si", 0.3333, 0.1667, 0.3747], ["Si", 0.5, 0.5, 0.3747], ["Si", 0.6667, 0.8333, 0.3747], ["Si", 0.5, 1.0, 0.3747], ["Si", 0.6667, 0.3333, 0.3747], ["Si", 0.8333, 0.6667, 0.3747], ["Si", 0.8333, 0.1667, 0.3747], ["C", 0.1667, 0.6667, 0.3611], ["C", 0.3333, 0.0, 0.3611], ["C", 0.1667, 0.1667, 0.3611], ["C", 0.3333, 0.5, 0.3611], ["C", 0.5, 0.8333, 0.3611], ["C", 0.5, 0.3333, 0.3611], ["C", 0.6667, 0.6667, 0.3611], ["C", 0.8333, 0.0, 0.3611], ["C", 0.6667, 0.1667, 0.3611], ["C", 0.8333, 0.5, 0.3611], ["C", 0.0, 0.8333, 0.3611], ["C", 0.0, 0.3333, 0.3611], ["H", 0.1667, 0.6667, 0.338], ["H", 0.3333, 0.0, 0.338], ["H", 0.1667, 0.1667, 0.338], ["H", 0.3333, 0.5, 0.338], ["H", 0.5, 0.8333, 0.338], ["H", 0.5, 0.3333, 0.338], ["H", 0.6667, 0.6667, 0.338], ["H", 0.8333, 0.0, 0.338], ["H", 0.6667, 0.1667, 0.338], ["H", 0.8333, 0.5, 0.338], ["H", 0.0, 0.8333, 0.338], ["H", 0.0, 0.3333, 0.338], ["Si", 0.999, 0.4993, 0.0001], ["Si", 0.1662, 0.835, 0.9999], ["Si", 0.9995, 0.0006, 1.0], ["Si", 0.1662, 0.3366, 0.0005], ["Si", 0.3312, 0.6671, 0.0005], ["Si", 0.3303, 0.1649, 1.0], ["Si", 0.5024, 0.5007, 0.9995], ["Si", 0.6687, 0.8344, 1.0], ["Si", 0.4956, 0.9962, 0.9992], ["Si", 0.6661, 0.3347, 0.9993], ["Si", 0.8315, 0.6689, 0.999], ["Si", 0.8328, 0.171, 0.9997], ["C", 0.1648, 0.6672, 0.0136], ["C", 0.3326, 0.0001, 0.0139], ["C", 0.1653, 0.1682, 0.0132], ["C", 0.335, 0.5018, 0.0132], ["C", 0.4999, 0.8326, 0.0131], ["C", 0.4989, 0.3321, 0.0129], ["C", 0.6663, 0.6675, 0.014], ["C", 0.8341, 0.0034, 0.013], ["C", 0.6631, 0.1658, 0.0126], ["C", 0.8327, 0.5013, 0.0129], ["C", 0.9993, 0.834, 0.0134], ["C", 0.9994, 0.3344, 0.0143], ["Si", 0.1661, 0.6668, 0.0544], ["Si", 0.3334, 0.0002, 0.0544], ["Si", 0.1662, 0.1668, 0.0543], ["Si", 0.334, 0.5006, 0.0543], ["Si", 0.5, 0.8331, 0.0542], ["Si", 0.5, 0.333, 0.0541], ["Si", 0.6665, 0.6668, 0.0544], ["Si", 0.8337, 0.0008, 0.0542], ["Si", 0.6657, 0.1665, 0.054], ["Si", 0.8332, 0.5004, 0.0541], ["Si", 0.9997, 0.8332, 0.0542], ["Si", 0.9998, 0.3333, 0.0546], ["C", 0.1667, 0.5, 0.0679], ["C", 0.3333, 0.8333, 0.0679], ["C", 0.1667, 1.0, 0.0679], ["C", 0.3333, 0.3333, 0.0679], ["C", 0.5, 0.6667, 0.0679], ["C", 0.5, 0.1667, 0.0679], ["C", 0.6667, 0.5, 0.0679], ["C", 0.8333, 0.8333, 0.0679], ["C", 0.6667, 1.0, 0.0679], ["C", 0.8333, 0.3333, 0.0679], ["C", 0.0, 0.6667, 0.0679], ["C", 0.0, 0.1667, 0.0679], ["Si", 0.1667, 0.5, 0.1089], ["Si", 0.3333, 0.8333, 0.1089], ["Si", 0.1667, 1.0, 0.1089], ["Si", 0.3333, 0.3333, 0.1089], ["Si", 0.5, 0.6667, 0.1089], ["Si", 0.5, 0.1667, 0.1089], ["Si", 0.6667, 0.5, 0.1089], ["Si", 0.8333, 0.8333, 0.1089], ["Si", 0.6667, 1.0, 0.1089], ["Si", 0.8333, 0.3333, 0.1089], ["Si", 0.0, 0.6667, 0.1089], ["Si", 0.0, 0.1667, 0.1089], ["C", 0.1667, 0.6667, 0.1225], ["C", 0.3333, 0.0, 0.1225], ["C", 0.1667, 0.1667, 0.1225], ["C", 0.3333, 0.5, 0.1225], ["C", 0.5, 0.8333, 0.1225], ["C", 0.5, 0.3333, 0.1225], ["C", 0.6667, 0.6667, 0.1225], ["C", 0.8333, 0.0, 0.1225], ["C", 0.6667, 0.1667, 0.1225], ["C", 0.8333, 0.5, 0.1225], ["C", 0.0, 0.8333, 0.1225], ["C", 0.0, 0.3333, 0.1225], ["Si", 0.1667, 0.6667, 0.1633], ["Si", 0.3333, 0.0, 0.1633], ["Si", 0.1667, 0.1667, 0.1633], ["Si", 0.3333, 0.5, 0.1633], ["Si", 0.5, 0.8333, 0.1633], ["Si", 0.5, 0.3333, 0.1633], ["Si", 0.6667, 0.6667, 0.1633], ["Si", 0.8333, 0.0, 0.1633], ["Si", 0.6667, 0.1667, 0.1633], ["Si", 0.8333, 0.5, 0.1633], ["Si", 0.0, 0.8333, 0.1633], ["Si", 0.0, 0.3333, 0.1633], ["C", 1.0, 0.5, 0.1768], ["C", 0.1667, 0.8333, 0.1768], ["C", 0.0, 0.0, 0.1768], ["C", 0.1667, 0.3333, 0.1768], ["C", 0.3333, 0.6667, 0.1768], ["C", 0.3333, 0.1667, 0.1768], ["C", 0.5, 0.5, 0.1768], ["C", 0.6667, 0.8333, 0.1768], ["C", 0.5, 1.0, 0.1768], ["C", 0.6667, 0.3333, 0.1768], ["C", 0.8333, 0.6667, 0.1768], ["C", 0.8333, 0.1667, 0.1768], ["Si", 1.0, 0.5, 0.2177], ["Si", 0.1667, 0.8333, 0.2177], ["Si", 0.0, 0.0, 0.2177], ["Si", 0.1667, 0.3333, 0.2177], ["Si", 0.3333, 0.6667, 0.2177], ["Si", 0.3333, 0.1667, 0.2177], ["Si", 0.5, 0.5, 0.2177], ["Si", 0.6667, 0.8333, 0.2177], ["Si", 0.5, 1.0, 0.2177], ["Si", 0.6667, 0.3333, 0.2177], ["Si", 0.8333, 0.6667, 0.2177], ["Si", 0.8333, 0.1667, 0.2177], ["C", 0.1667, 0.6667, 0.2314], ["C", 0.3333, 0.0, 0.2314], ["C", 0.1667, 0.1667, 0.2314], ["C", 0.3333, 0.5, 0.2314], ["C", 0.5, 0.8333, 0.2314], ["C", 0.5, 0.3333, 0.2314], ["C", 0.6667, 0.6667, 0.2314], ["C", 0.8333, 0.0, 0.2314], ["C", 0.6667, 0.1667, 0.2314], ["C", 0.8333, 0.5, 0.2314], ["C", 0.0, 0.8333, 0.2314], ["C", 0.0, 0.3333, 0.2314], ["H", 0.1667, 0.6667, 0.2545], ["H", 0.3333, 0.0, 0.2545], ["H", 0.1667, 0.1667, 0.2545], ["H", 0.3333, 0.5, 0.2545], ["H", 0.5, 0.8333, 0.2545], ["H", 0.5, 0.3333, 0.2545], ["H", 0.6667, 0.6667, 0.2545], ["H", 0.8333, 0.0, 0.2545], ["H", 0.6667, 0.1667, 0.2545], ["H", 0.8333, 0.5, 0.2545], ["H", 0.0, 0.8333, 0.2545], ["H", 0.0, 0.3333, 0.2545], ["O", 0.0006, 0.9917, 0.964], ["O", 0.5816, 0.3459, 0.8339], ["Ta", 0.7125, 0.7405, 0.8409], ["O", 0.66, 0.9773, 0.6754], ["O", 0.3511, 0.8432, 0.814], ["O", 0.4459, 0.8016, 0.91], ["O", 0.4743, 0.9686, 0.9641], ["O", 0.0028, 0.3532, 0.9146], ["Ta", 0.1657, 0.4938, 0.938], ["O", 0.2608, 0.2964, 0.7353], ["O", 0.4957, 0.5022, 0.6282], ["O", 0.8242, 0.9845, 0.9119], ["O", 0.2923, 0.7334, 0.7364], ["Ta", 0.1267, 0.2653, 0.7001], ["O", 0.0424, 0.225, 0.8264], ["O", 0.1816, 0.4572, 0.6812], ["O", 0.5102, 0.0092, 0.6271], ["O", 0.8205, 0.4907, 0.9173], ["O", 0.5032, 0.2131, 0.6859], ["O", 0.5869, 0.7844, 0.8669], ["O", 0.3116, 0.6659, 0.9646], ["O", 0.2728, 0.6237, 0.8598], ["O", 0.8207, 0.6746, 0.9642], ["Ta", 0.7459, 0.4049, 0.7342], ["Sm", 0.3659, 0.9399, 0.7708], ["O", 0.9958, 0.2272, 0.7309], ["O", 0.0086, 0.6905, 0.6774], ["O", 0.1412, 0.4889, 0.7818], ["O", 0.5063, 0.0413, 0.8578], ["O", 0.4867, 0.6554, 0.6809], ["Ta", 0.8206, 0.847, 0.9356], ["O", 0.5274, 0.551, 0.8519], ["O", 0.5373, 0.3182, 0.7413], ["Sm", 0.14, 0.284, 0.7775], ["O", 0.7617, 0.9204, 0.8219], ["O", 0.3284, 0.1507, 0.6285], ["O", 0.3266, 0.3441, 0.8053], ["O", 0.8299, 0.1688, 0.6253], ["O", 0.8328, 0.6761, 0.6286], ["Sm", 0.1841, 0.6767, 0.6612], ["O", 0.6057, 0.0272, 0.7669], ["O", 0.3189, 0.5157, 0.9152], ["O", 0.9848, 0.0047, 0.6279], ["O", 0.6812, 0.1822, 0.9144], ["Ta", 0.337, 0.9901, 0.8388], ["O", 0.1585, 0.6606, 0.92], ["Ta", 0.8433, 0.1318, 0.823], ["O", 0.1777, 0.8466, 0.9647], ["Ta", 0.1734, 0.0244, 0.9358], ["O", 0.7425, 0.2281, 0.7261], ["O", 0.6868, 0.6737, 0.9162], ["O", 0.1693, 0.3595, 0.9654], ["O", 0.9987, 0.8511, 0.9194], ["O", 0.8246, 0.853, 0.6765], ["O", 0.9227, 0.5406, 0.8411], ["Sm", 0.0617, 0.2215, 0.8805], ["O", 0.6885, 0.8441, 0.965], ["O", 0.3313, 0.6463, 0.6296], ["O", 0.8911, 0.1264, 0.7794], ["O", 0.6456, 0.3125, 0.6299], ["Ta", 0.3505, 0.482, 0.6555], ["O", 0.7326, 0.4974, 0.702], ["O", 0.3073, 0.0415, 0.7351], ["O", 0.3522, 0.0785, 0.8028], ["O", 0.2896, 0.1415, 0.8543], ["O", 0.7856, 0.4612, 0.7746], ["Ta", 0.4091, 0.605, 0.8785], ["O", 0.999, 0.51, 0.6308], ["Ta", 0.3942, 0.3327, 0.8406], ["O", 0.6843, 0.8574, 0.6267], ["O", 0.3519, 0.3537, 0.6823], ["Ta", 0.6399, 0.4905, 0.9338], ["Sm", 0.8118, 0.5111, 0.6574], ["O", 0.1996, 0.3487, 0.6285], ["Ta", 0.8193, 0.3213, 0.9355], ["O", 0.7094, 0.8974, 0.7306], ["Sm", 0.9902, 0.6921, 0.8866], ["Ta", 0.4386, 0.099, 0.6526], ["Ta", 0.7621, 0.4458, 0.8159], ["Sm", 0.6328, 0.9937, 0.8881], ["O", 0.5146, 0.4933, 0.9646], ["O", 0.1589, 0.8272, 0.6272], ["O", 0.7384, 0.6195, 0.8142], ["Ta", 0.6545, 0.8213, 0.6928], ["O", 0.6784, 0.3483, 0.9632], ["O", 0.0012, 0.4874, 0.9646], ["O", 0.8298, 0.1935, 0.9648], ["O", 0.283, 0.3884, 0.8665], ["O", 0.1621, 0.8208, 0.8542], ["Sm", 0.1562, 0.65, 0.8236], ["Ta", 0.3325, 0.8353, 0.9362], ["O", 0.8358, 0.1366, 0.8636], ["O", 0.2967, 0.9689, 0.9158], ["Ta", 0.8311, 0.0271, 0.6482], ["O", 0.962, 0.1592, 0.6752], ["O", 0.8572, 0.772, 0.865], ["Ta", 0.1216, 0.6085, 0.7536], ["O", 0.1574, 0.1507, 0.9124], ["O", 0.9619, 0.5074, 0.7293], ["O", 0.5136, 0.3785, 0.9082], ["O", 0.1128, 0.7334, 0.7796], ["Sm", 0.064, 0.9015, 0.6638], ["O", 0.3088, 0.1497, 0.9649], ["Ta", 0.3734, 0.2129, 0.7175], ["O", 0.7828, 0.2673, 0.8146], ["O", 0.1607, 0.1036, 0.6935], ["O", 0.3026, 0.9363, 0.6715], ["Ta", 0.7708, 0.0885, 0.7467]]}, "structure_after_r2scan": {"lattice_angstrom": [[9.228, 5.328, 0.0], [-9.228, 5.328, 0.0], [0.0, 0.0, 46.253]], "sites_fractional": [["Si", 0.9996, 0.5004, 0.5957], ["Si", 0.1657, 0.8299, 0.5927], ["Si", 0.9965, 0.9989, 0.5912], ["Si", 0.1715, 0.3343, 0.5927], ["Si", 0.3323, 0.6612, 0.5934], ["Si", 0.3308, 0.1627, 0.5915], ["Si", 0.5016, 0.4998, 0.5916], ["Si", 0.6671, 0.8336, 0.5914], ["Si", 0.501, 0.9976, 0.591], ["Si", 0.6615, 0.3271, 0.5935], ["Si", 0.8334, 0.6676, 0.5938], ["Si", 0.8332, 0.1689, 0.5898], ["C", 0.1664, 0.6636, 0.5799], ["C", 0.3332, 0.9977, 0.5786], ["C", 0.1655, 0.1649, 0.5792], ["C", 0.335, 0.4992, 0.5783], ["C", 0.4979, 0.8295, 0.5792], ["C", 0.498, 0.3308, 0.5791], ["C", 0.6676, 0.6667, 0.579], ["C", 0.8326, 0.0008, 0.5775], ["C", 0.6656, 0.1659, 0.578], ["C", 0.8309, 0.4972, 0.5808], ["C", 0.9996, 0.8331, 0.5792], ["C", 0.0034, 0.3357, 0.58], ["Si", 0.1664, 0.6655, 0.5388], ["Si", 0.3331, 0.9993, 0.5379], ["Si", 0.1665, 0.1664, 0.538], ["Si", 0.3335, 0.5001, 0.5379], ["Si", 0.499, 0.832, 0.5381], ["Si", 0.4999, 0.3329, 0.5381], ["Si", 0.667, 0.6666, 0.5382], ["Si", 0.8332, 0.9999, 0.5373], ["Si", 0.6663, 0.1669, 0.5376], ["Si", 0.8329, 0.4993, 0.5391], ["Si", 0.9997, 0.833, 0.5383], ["Si", 0.0013, 0.3348, 0.5385], ["C", 0.1667, 0.5, 0.5246], ["C", 0.3333, 0.8333, 0.5246], ["C", 0.1667, 1.0, 0.5246], ["C", 0.3333, 0.3333, 0.5246], ["C", 0.5, 0.6667, 0.5246], ["C", 0.5, 0.1667, 0.5246], ["C", 0.6667, 0.5, 0.5246], ["C", 0.8333, 0.8333, 0.5246], ["C", 0.6667, 1.0, 0.5246], ["C", 0.8333, 0.3333, 0.5246], ["C", 0.0, 0.6667, 0.5246], ["C", 0.0, 0.1667, 0.5246], ["Si", 0.1667, 0.5, 0.4836], ["Si", 0.3333, 0.8333, 0.4836], ["Si", 0.1667, 1.0, 0.4836], ["Si", 0.3333, 0.3333, 0.4836], ["Si", 0.5, 0.6667, 0.4836], ["Si", 0.5, 0.1667, 0.4836], ["Si", 0.6667, 0.5, 0.4836], ["Si", 0.8333, 0.8333, 0.4836], ["Si", 0.6667, 1.0, 0.4836], ["Si", 0.8333, 0.3333, 0.4836], ["Si", 0.0, 0.6667, 0.4836], ["Si", 0.0, 0.1667, 0.4836], ["C", 0.1667, 0.6667, 0.47], ["C", 0.3333, 0.0, 0.47], ["C", 0.1667, 0.1667, 0.47], ["C", 0.3333, 0.5, 0.47], ["C", 0.5, 0.8333, 0.47], ["C", 0.5, 0.3333, 0.47], ["C", 0.6667, 0.6667, 0.47], ["C", 0.8333, 0.0, 0.47], ["C", 0.6667, 0.1667, 0.47], ["C", 0.8333, 0.5, 0.47], ["C", 0.0, 0.8333, 0.47], ["C", 0.0, 0.3333, 0.47], ["Si", 0.1667, 0.6667, 0.4292], ["Si", 0.3333, 0.0, 0.4292], ["Si", 0.1667, 0.1667, 0.4292], ["Si", 0.3333, 0.5, 0.4292], ["Si", 0.5, 0.8333, 0.4292], ["Si", 0.5, 0.3333, 0.4292], ["Si", 0.6667, 0.6667, 0.4292], ["Si", 0.8333, 0.0, 0.4292], ["Si", 0.6667, 0.1667, 0.4292], ["Si", 0.8333, 0.5, 0.4292], ["Si", 0.0, 0.8333, 0.4292], ["Si", 0.0, 0.3333, 0.4292], ["C", 1.0, 0.5, 0.4157], ["C", 0.1667, 0.8333, 0.4157], ["C", 0.0, 0.0, 0.4157], ["C", 0.1667, 0.3333, 0.4157], ["C", 0.3333, 0.6667, 0.4157], ["C", 0.3333, 0.1667, 0.4157], ["C", 0.5, 0.5, 0.4157], ["C", 0.6667, 0.8333, 0.4157], ["C", 0.5, 1.0, 0.4157], ["C", 0.6667, 0.3333, 0.4157], ["C", 0.8333, 0.6667, 0.4157], ["C", 0.8333, 0.1667, 0.4157], ["Si", 1.0, 0.5, 0.3747], ["Si", 0.1667, 0.8333, 0.3747], ["Si", 0.0, 0.0, 0.3747], ["Si", 0.1667, 0.3333, 0.3747], ["Si", 0.3333, 0.6667, 0.3747], ["Si", 0.3333, 0.1667, 0.3747], ["Si", 0.5, 0.5, 0.3747], ["Si", 0.6667, 0.8333, 0.3747], ["Si", 0.5, 1.0, 0.3747], ["Si", 0.6667, 0.3333, 0.3747], ["Si", 0.8333, 0.6667, 0.3747], ["Si", 0.8333, 0.1667, 0.3747], ["C", 0.1667, 0.6667, 0.3611], ["C", 0.3333, 0.0, 0.3611], ["C", 0.1667, 0.1667, 0.3611], ["C", 0.3333, 0.5, 0.3611], ["C", 0.5, 0.8333, 0.3611], ["C", 0.5, 0.3333, 0.3611], ["C", 0.6667, 0.6667, 0.3611], ["C", 0.8333, 0.0, 0.3611], ["C", 0.6667, 0.1667, 0.3611], ["C", 0.8333, 0.5, 0.3611], ["C", 0.0, 0.8333, 0.3611], ["C", 0.0, 0.3333, 0.3611], ["H", 0.1667, 0.6667, 0.338], ["H", 0.3333, 0.0, 0.338], ["H", 0.1667, 0.1667, 0.338], ["H", 0.3333, 0.5, 0.338], ["H", 0.5, 0.8333, 0.338], ["H", 0.5, 0.3333, 0.338], ["H", 0.6667, 0.6667, 0.338], ["H", 0.8333, 0.0, 0.338], ["H", 0.6667, 0.1667, 0.338], ["H", 0.8333, 0.5, 0.338], ["H", 0.0, 0.8333, 0.338], ["H", 0.0, 0.3333, 0.338], ["Si", 0.9998, 0.4992, 0.0004], ["Si", 0.167, 0.8345, 0.0004], ["Si", 0.0002, 0.0004, 0.0006], ["Si", 0.1666, 0.3357, 0.0007], ["Si", 0.3317, 0.6663, 0.0008], ["Si", 0.3319, 0.1651, 0.0007], ["Si", 0.5024, 0.5006, 0.9997], ["Si", 0.6689, 0.8343, 0.0001], ["Si", 0.4965, 0.996, 0.9994], ["Si", 0.6668, 0.3353, 0.9997], ["Si", 0.8319, 0.6689, 0.9992], ["Si", 0.833, 0.1705, 0.9999], ["C", 0.1656, 0.6669, 0.0137], ["C", 0.3336, 0.9998, 0.0141], ["C", 0.1661, 0.1681, 0.0134], ["C", 0.3352, 0.5013, 0.0133], ["C", 0.5003, 0.8322, 0.0131], ["C", 0.4996, 0.3325, 0.0132], ["C", 0.6664, 0.6675, 0.014], ["C", 0.8345, 0.0032, 0.0132], ["C", 0.6633, 0.1657, 0.0126], ["C", 0.8336, 0.5015, 0.013], ["C", 0.9999, 0.8336, 0.0135], ["C", 0.9999, 0.3338, 0.0143], ["Si", 0.1661, 0.6666, 0.0545], ["Si", 0.3336, 1.0, 0.0545], ["Si", 0.1661, 0.1668, 0.0544], ["Si", 0.3341, 0.5006, 0.0543], ["Si", 0.5, 0.8329, 0.0542], ["Si", 0.5001, 0.333, 0.0542], ["Si", 0.6665, 0.6667, 0.0543], ["Si", 0.8337, 0.0008, 0.0542], ["Si", 0.6655, 0.1663, 0.054], ["Si", 0.8334, 0.5005, 0.0541], ["Si", 0.9997, 0.833, 0.0543], ["Si", 0.9998, 0.3332, 0.0546], ["C", 0.1667, 0.5, 0.0679], ["C", 0.3333, 0.8333, 0.0679], ["C", 0.1667, 1.0, 0.0679], ["C", 0.3333, 0.3333, 0.0679], ["C", 0.5, 0.6667, 0.0679], ["C", 0.5, 0.1667, 0.0679], ["C", 0.6667, 0.5, 0.0679], ["C", 0.8333, 0.8333, 0.0679], ["C", 0.6667, 1.0, 0.0679], ["C", 0.8333, 0.3333, 0.0679], ["C", 0.0, 0.6667, 0.0679], ["C", 0.0, 0.1667, 0.0679], ["Si", 0.1667, 0.5, 0.1089], ["Si", 0.3333, 0.8333, 0.1089], ["Si", 0.1667, 1.0, 0.1089], ["Si", 0.3333, 0.3333, 0.1089], ["Si", 0.5, 0.6667, 0.1089], ["Si", 0.5, 0.1667, 0.1089], ["Si", 0.6667, 0.5, 0.1089], ["Si", 0.8333, 0.8333, 0.1089], ["Si", 0.6667, 1.0, 0.1089], ["Si", 0.8333, 0.3333, 0.1089], ["Si", 0.0, 0.6667, 0.1089], ["Si", 0.0, 0.1667, 0.1089], ["C", 0.1667, 0.6667, 0.1225], ["C", 0.3333, 0.0, 0.1225], ["C", 0.1667, 0.1667, 0.1225], ["C", 0.3333, 0.5, 0.1225], ["C", 0.5, 0.8333, 0.1225], ["C", 0.5, 0.3333, 0.1225], ["C", 0.6667, 0.6667, 0.1225], ["C", 0.8333, 0.0, 0.1225], ["C", 0.6667, 0.1667, 0.1225], ["C", 0.8333, 0.5, 0.1225], ["C", 0.0, 0.8333, 0.1225], ["C", 0.0, 0.3333, 0.1225], ["Si", 0.1667, 0.6667, 0.1633], ["Si", 0.3333, 0.0, 0.1633], ["Si", 0.1667, 0.1667, 0.1633], ["Si", 0.3333, 0.5, 0.1633], ["Si", 0.5, 0.8333, 0.1633], ["Si", 0.5, 0.3333, 0.1633], ["Si", 0.6667, 0.6667, 0.1633], ["Si", 0.8333, 0.0, 0.1633], ["Si", 0.6667, 0.1667, 0.1633], ["Si", 0.8333, 0.5, 0.1633], ["Si", 0.0, 0.8333, 0.1633], ["Si", 0.0, 0.3333, 0.1633], ["C", 1.0, 0.5, 0.1768], ["C", 0.1667, 0.8333, 0.1768], ["C", 0.0, 0.0, 0.1768], ["C", 0.1667, 0.3333, 0.1768], ["C", 0.3333, 0.6667, 0.1768], ["C", 0.3333, 0.1667, 0.1768], ["C", 0.5, 0.5, 0.1768], ["C", 0.6667, 0.8333, 0.1768], ["C", 0.5, 1.0, 0.1768], ["C", 0.6667, 0.3333, 0.1768], ["C", 0.8333, 0.6667, 0.1768], ["C", 0.8333, 0.1667, 0.1768], ["Si", 1.0, 0.5, 0.2177], ["Si", 0.1667, 0.8333, 0.2177], ["Si", 0.0, 0.0, 0.2177], ["Si", 0.1667, 0.3333, 0.2177], ["Si", 0.3333, 0.6667, 0.2177], ["Si", 0.3333, 0.1667, 0.2177], ["Si", 0.5, 0.5, 0.2177], ["Si", 0.6667, 0.8333, 0.2177], ["Si", 0.5, 1.0, 0.2177], ["Si", 0.6667, 0.3333, 0.2177], ["Si", 0.8333, 0.6667, 0.2177], ["Si", 0.8333, 0.1667, 0.2177], ["C", 0.1667, 0.6667, 0.2314], ["C", 0.3333, 0.0, 0.2314], ["C", 0.1667, 0.1667, 0.2314], ["C", 0.3333, 0.5, 0.2314], ["C", 0.5, 0.8333, 0.2314], ["C", 0.5, 0.3333, 0.2314], ["C", 0.6667, 0.6667, 0.2314], ["C", 0.8333, 0.0, 0.2314], ["C", 0.6667, 0.1667, 0.2314], ["C", 0.8333, 0.5, 0.2314], ["C", 0.0, 0.8333, 0.2314], ["C", 0.0, 0.3333, 0.2314], ["H", 0.1667, 0.6667, 0.2545], ["H", 0.3333, 0.0, 0.2545], ["H", 0.1667, 0.1667, 0.2545], ["H", 0.3333, 0.5, 0.2545], ["H", 0.5, 0.8333, 0.2545], ["H", 0.5, 0.3333, 0.2545], ["H", 0.6667, 0.6667, 0.2545], ["H", 0.8333, 0.0, 0.2545], ["H", 0.6667, 0.1667, 0.2545], ["H", 0.8333, 0.5, 0.2545], ["H", 0.0, 0.8333, 0.2545], ["H", 0.0, 0.3333, 0.2545], ["O", 0.0021, 0.9915, 0.9646], ["O", 0.5926, 0.3561, 0.838], ["Ta", 0.7188, 0.7494, 0.8408], ["O", 0.6566, 0.9712, 0.6751], ["O", 0.3662, 0.8934, 0.8145], ["O", 0.4446, 0.7977, 0.9096], ["O", 0.476, 0.9675, 0.9641], ["O", 0.0022, 0.353, 0.9151], ["Ta", 0.1669, 0.4896, 0.9383], ["O", 0.2758, 0.2997, 0.7332], ["O", 0.5002, 0.5002, 0.6273], ["O", 0.8327, 0.9884, 0.9125], ["O", 0.2738, 0.7038, 0.7164], ["Ta", 0.1324, 0.2657, 0.6991], ["O", 0.0523, 0.2364, 0.8244], ["O", 0.1809, 0.4468, 0.6797], ["O", 0.5087, 0.0045, 0.6267], ["O", 0.8218, 0.4935, 0.9181], ["O", 0.5196, 0.2237, 0.6848], ["O", 0.5909, 0.7921, 0.8656], ["O", 0.313, 0.6637, 0.9647], ["O", 0.2867, 0.642, 0.8566], ["O", 0.8206, 0.6747, 0.9643], ["Ta", 0.7411, 0.4017, 0.736], ["Sm", 0.4025, 0.0218, 0.7732], ["O", 0.0077, 0.2375, 0.7303], ["O", 0.0119, 0.6888, 0.6793], ["O", 0.1733, 0.5213, 0.7749], ["O", 0.4952, 0.0566, 0.8631], ["O", 0.4826, 0.6521, 0.6797], ["Ta", 0.823, 0.8481, 0.9365], ["O", 0.5339, 0.5569, 0.8527], ["O", 0.5292, 0.2763, 0.7435], ["Sm", 0.1584, 0.303, 0.7763], ["O", 0.7692, 0.926, 0.8203], ["O", 0.3284, 0.1508, 0.6278], ["O", 0.3528, 0.3849, 0.8049], ["O", 0.8291, 0.1668, 0.6256], ["O", 0.8355, 0.6748, 0.6289], ["Sm", 0.2082, 0.6895, 0.6663], ["O", 0.6316, 0.0576, 0.7683], ["O", 0.3161, 0.5158, 0.9139], ["O", 0.9811, 0.0045, 0.6273], ["O", 0.6801, 0.1909, 0.9157], ["Ta", 0.3342, 0.0128, 0.8429], ["O", 0.1597, 0.659, 0.9205], ["Ta", 0.8521, 0.1387, 0.8214], ["O", 0.1789, 0.8449, 0.9649], ["Ta", 0.177, 0.0232, 0.9376], ["O", 0.7597, 0.2389, 0.7241], ["O", 0.6891, 0.6763, 0.9163], ["O", 0.1701, 0.3562, 0.9654], ["O", 0.001, 0.8532, 0.9204], ["O", 0.8154, 0.8451, 0.6766], ["O", 0.9368, 0.5531, 0.8388], ["Sm", 0.0755, 0.2105, 0.8788], ["O", 0.6886, 0.8451, 0.965], ["O", 0.3328, 0.6424, 0.6292], ["O", 0.906, 0.1322, 0.7781], ["O", 0.6392, 0.3043, 0.6291], ["Ta", 0.3536, 0.4797, 0.6536], ["O", 0.7219, 0.5023, 0.7064], ["O", 0.2951, 0.0299, 0.7314], ["O", 0.3638, 0.1339, 0.8087], ["O", 0.2696, 0.1554, 0.8569], ["O", 0.7691, 0.459, 0.7758], ["Ta", 0.4119, 0.6141, 0.8777], ["O", 0.9968, 0.5052, 0.631], ["Ta", 0.4024, 0.3434, 0.8397], ["O", 0.6834, 0.8553, 0.6264], ["O", 0.358, 0.3517, 0.6804], ["Ta", 0.6402, 0.492, 0.9344], ["Sm", 0.8134, 0.5074, 0.6589], ["O", 0.2007, 0.3447, 0.6278], ["Ta", 0.8231, 0.3253, 0.9367], ["O", 0.7096, 0.9049, 0.7306], ["Sm", 0.993, 0.6899, 0.8879], ["Ta", 0.4514, 0.1113, 0.6507], ["Ta", 0.7653, 0.4522, 0.8172], ["Sm", 0.6405, 0.0027, 0.8893], ["O", 0.5132, 0.4941, 0.9647], ["O", 0.1639, 0.8267, 0.6275], ["O", 0.7424, 0.6244, 0.8147], ["Ta", 0.6484, 0.8157, 0.6936], ["O", 0.6793, 0.3506, 0.9636], ["O", 0.003, 0.488, 0.9648], ["O", 0.8296, 0.1926, 0.9651], ["O", 0.2899, 0.4018, 0.8648], ["O", 0.1646, 0.835, 0.8536], ["Sm", 0.1743, 0.6772, 0.8191], ["Ta", 0.3332, 0.8324, 0.9368], ["O", 0.8435, 0.1374, 0.8618], ["O", 0.297, 0.9655, 0.9161], ["Ta", 0.8265, 0.0227, 0.6481], ["O", 0.9617, 0.147, 0.676], ["O", 0.8656, 0.7863, 0.8646], ["Ta", 0.1453, 0.6334, 0.7463], ["O", 0.1685, 0.1558, 0.9152], ["O", 0.9573, 0.5199, 0.7332], ["O", 0.5164, 0.38, 0.9085], ["O", 0.1728, 0.7799, 0.7713], ["Sm", 0.0655, 0.9021, 0.663], ["O", 0.314, 0.1501, 0.9657], ["Ta", 0.3752, 0.2053, 0.7147], ["O", 0.7887, 0.2738, 0.8146], ["O", 0.1702, 0.1066, 0.6927], ["O", 0.3146, 0.9536, 0.6712], ["Ta", 0.7859, 0.0993, 0.7457]]}, "definitions": "The barrier for holes is the channel's valence edge less the insulator's, and that for electrons is the insulator's conduction edge less the channel's. By our own rule, the glass's valence edge passes over one filled level for every 20 anions, which in oxides usually puts it 0.2 to 0.7 eV under the highest, and with nitrogen can put it further. Its conduction edge passes over up to as many empty levels that are spread over fewer than ten atoms.", "run_times": ["r²SCAN and HSE06 on the channel's crystal in our DFT code (8 atoms): 8 s on 16 vCPUs (Intel Xeon).", "melt, quench and vibrations of the glass with PET-MAD, 6 runs (96 atoms): 1,750 to 2,171 s each on 4 vCPUs (AMD EPYC).", "r²SCAN relaxation of the glass in our DFT code, 6 runs (96 atoms): 201 to 700 s each on 16 vCPUs (AMD EPYC, Intel Xeon).", "levels of the glass in our DFT code, once with HSE06 and twice with dielectric-dependent PBE0, 6 runs (96 atoms): 224 to 387 s each on 16 vCPUs (AMD EPYC).", "melt and quench of the insulator on the channel with PET-MAD, 10 runs (276 atoms): 1,182 to 1,831 s each on 16 vCPUs (AMD EPYC).", "r²SCAN relaxation of the stack in our DFT code, 10 runs (372 atoms): 240 to 470 s each on 16 vCPUs (AMD EPYC, Intel Xeon)."]}